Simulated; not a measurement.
{"material": "amorphous As₅₀Sb₁₇Te₃₃", "nominal_atomic_percent": {"As": 50.0, "Sb": 17.0, "Te": 33.0}, "how_its_cells_were_made": "A learned potential (a NEP) cooled 6 melts of about 100 atoms (starting temperature 1200 K) at 0.7 K/ps, under 0.3 GPa, and another, PET-MAD, annealed them. VASP, in r²SCAN+rVV10 without spin, then relaxed each glass's atoms and volume at 0 K. The melts were cooled under a load, which was chosen to bring six trial glasses near their measured densities. So fast a quench leaves more disorder than a real glass has, and the composition may really crystallise or unmix.", "cell": "Number 5 of 6. One cell's values scatter about the glass's.", "atoms_in_the_cell": {"As": 49, "Sb": 17, "Te": 32}, "structure": {"method": "A learned potential's quench, last relaxed in r²SCAN+rVV10 by our DFT code.", "cubic_cell_side_angstrom": 14.313, "positions_angstrom": {"As": [[11.35, 0.43, 11.19], [2.56, 12.0, 12.61], [4.32, 7.32, 0.06], [4.51, 10.19, 10.89], [9.22, 11.66, 5.14], [10.11, 1.15, 0.89], [1.25, 9.9, 12.72], [12.99, 6.35, 7.39], [14.18, 8.32, 4.38], [3.27, 8.49, 12.37], [1.57, 3.04, 6.33], [10.77, 2.81, 8.56], [13.26, 14.22, 2.43], [8.64, 8.64, 2.74], [12.28, 14.04, 6.7], [10.44, 12.04, 3.02], [10.54, 10.76, 7.07], [6.9, 6.8, 2.95], [1.81, 12.68, 10.3], [2.83, 5.3, 14.03], [10.81, 7.42, 2.53], [12.85, 2.97, 7.26], [2.33, 10.37, 9.59], [8.51, 9.27, 5.14], [1.93, 4.28, 8.48], [0.03, 6.0, 5.29], [3.64, 4.74, 11.73], [0.14, 10.1, 0.6], [13.63, 0.94, 8.39], [6.21, 11.5, 6.99], [2.98, 12.33, 1.52], [1.21, 13.2, 14.29], [4.24, 13.01, 7.3], [10.67, 8.48, 6.1], [9.07, 0.02, 12.08], [2.38, 6.71, 10.85], [2.58, 2.07, 9.46], [1.61, 0.84, 7.49], [10.09, 5.66, 4.08], [5.42, 2.65, 7.98], [5.16, 8.45, 9.25], [4.37, 0.04, 1.3], [2.79, 10.94, 7.28], [6.53, 3.67, 13.69], [8.53, 5.05, 2.25], [11.86, 9.05, 4.02], [5.87, 5.63, 12.32], [4.77, 9.45, 7.02], [13.81, 4.56, 8.88]], "Sb": [[2.08, 12.98, 4.0], [13.06, 11.57, 7.34], [9.23, 10.33, 11.22], [12.36, 0.23, 13.79], [11.01, 3.7, 0.99], [11.85, 3.09, 11.2], [10.82, 0.43, 3.42], [13.33, 8.87, 10.87], [7.28, 3.21, 5.99], [11.14, 6.8, 13.24], [10.08, 0.18, 8.21], [8.29, 12.9, 1.43], [7.49, 5.17, 10.18], [5.17, 1.91, 12.16], [3.66, 5.38, 3.92], [0.41, 7.5, 1.81], [6.99, 9.41, 12.78]], "Te": [[11.0, 7.25, 10.43], [0.18, 8.28, 8.29], [0.28, 6.37, 12.34], [0.81, 1.56, 11.35], [2.45, 6.71, 6.12], [7.78, 8.4, 9.36], [5.08, 5.16, 8.54], [10.07, 12.28, 13.49], [2.36, 1.32, 13.8], [6.42, 10.73, 0.89], [6.5, 6.3, 5.49], [12.05, 9.6, 13.93], [8.04, 0.39, 6.23], [3.88, 2.66, 5.16], [7.95, 12.7, 10.27], [0.99, 1.24, 3.5], [1.26, 4.66, 2.58], [4.4, 13.37, 9.87], [8.43, 7.27, 13.94], [11.99, 3.89, 3.68], [13.75, 11.93, 3.62], [5.62, 11.22, 4.43], [7.24, 2.2, 10.05], [7.73, 2.73, 3.08], [13.39, 2.97, 14.03], [12.61, 11.69, 10.14], [5.89, 13.76, 13.52], [9.39, 4.6, 7.27], [3.1, 8.31, 2.2], [4.51, 3.79, 1.09], [9.56, 4.05, 12.43], [6.0, 13.86, 3.54]]}}, "density": {"method": "The volume that VASP's r²SCAN+rVV10 gave after the learned potential's quench.", "known_error": "It was about 4% under the measured density in 32 chalcogenide glasses and films.", "g_per_cm3": 5.56}, "thermal_conductivity": {"method": "Calculated by the harmonic theory of Allen and Feldman, in r²SCAN+rVV10 without spin, by our plane-wave PAW DFT code. That relaxed the cell's atoms again at its volume, to 0.003 eV/Å, and found its force constants by perturbation theory, at 300 eV and Γ. They were interpolated to 4×4×4 wavevectors. The long-ranged forces of the Born charges are left out in this cell, where the filled and empty levels at that k-point, which may be a defect's, lie within 0.5 eV, and the levels there are smeared by 0.05 eV. A mode's diffusivity sums its couplings to the others by the heat flux, and we gave that sum's delta function a Gaussian's standard deviation of 0.35 meV, which is four spacings of the lower half of the modes. The modes have Bose–Einstein statistics, and the structure is frozen at every temperature. Anharmonicity, the long free paths of sound waves, any electrons' heat and a film's interfaces are left out.", "known_error": "It usually reads low, and it failed its check on changes. For about 35 chalcogenide glasses and films at room temperature, it gave a median of about 0.75 of the measured value, and 0.6 to 1.15 for eight in ten. Most bulk selenides read about 0.7, as did Ge₂Sb₂Te₅, the best-measured film, while one laboratory's films and two Te-rich glasses mostly read high. It followed the changes among bulk Ge–Ga–Se glasses, but among like tellurides it did worse than assuming none. Other temperatures are unchecked, and many such glasses soften or crystallise below 600 K.", "at_300_k_w_per_m_k": 0.163, "along_x_y_and_z_at_300_k_w_per_m_k": [0.149, 0.18, 0.16], "by_temperature_w_per_m_k": {"100 K": 0.153, "150 K": 0.159, "200 K": 0.161, "250 K": 0.162, "300 K": 0.163, "400 K": 0.164, "500 K": 0.164, "600 K": 0.164}}, "run_times": ["r²SCAN+rVV10 relaxation, perturbation theory and Allen–Feldman sums in our DFT code (98 atoms): 1,006 s on 16 vCPUs (AMD EPYC)."]}